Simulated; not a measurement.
{"film": "amorphous MgSiO₃", "guest": "Y", "charge": "+3", "method": "Plane-wave PAW DFT in our DFT code, at Γ, in fixed periodic cells with one added atom of the guest. Many starts were proposed by a learned potential, and r²SCAN found every structure here, with a cutoff of 330 eV, coarse grids and a held total spin. Energies are single points at those structures, with a free spin and the program's search for lower electronic states, in r²SCAN, r²SCAN+rVV10 and PBEsol at 570 eV, and in HSE06 and DD-PBE0 at 510 eV. (The cutoffs are smooth, and the program's warnings quote their upper ends, 10% higher.) Another method may prefer another site, spin or path than r²SCAN's. DD-PBE0 is PBE0 with 1/ε∞ of exact exchange, here 0.4. A full shell with a wide gap was tested for a magnetic state only in r²SCAN. There is no spin–orbit coupling, and no thermal or zero-point term. A cell's highest filled and lowest empty Kohn–Sham levels are given where they lie at the guest, shifted for its images, which can put them outside the gap.", "cells": "The film is modelled by 5 periodic cells, with no surface, which were chosen from 8 for a low energy and a wide gap. They were quenched from the melt, with springs to keep hot anions from pairing: 5 by the learned potential NEP89, under 1 GPa, at a median of about 9 K/ps. The learned potential PET-MAD-S 1.6 then annealed each briefly and kept whichever of 210 or more local disturbances lowered it, and r²SCAN+rVV10 relaxed it to zero stress. This record uses 2 of them.", "check_against_measurements": "This film and charge haven't been checked. In the method's main check, which it missed, singly charged ions' barriers in SiO₂ and As₂Se₃ were about a quarter too low. Six looser comparisons were from 56% too low to 31% too high, and four disputed or doubtful measurements were missed by factors of 2 to 9.", "known_errors": "Cells' barriers scatter by a median 21% of their mean. A missed chain leaves a barrier too high, and a missed site too low. Searched twice as hard from another seed, 11 barriers under 2.8 eV moved by a mean of 7% (37% at worst). Higher ones are usually too high: 11 moved by a mean of 12% (39% at worst), mostly downwards. The RPA, at r²SCAN's structures, differed from 113 full shells' barriers by a mean of 4%, and VASP's r²SCAN from 14 barriers by 1%. In cells four times as large, 9 barriers at charge +1 moved by a mean of 1.4%, and 3 other saddles weren't found again. Real films have rarer and deeper traps, and other defects, than a few small cells do.", "film_alone": {"atoms_in_a_cell": {"Mg": 22, "O": 66, "Si": 22}, "density_g_per_cm3": 2.81, "r²SCAN_permittivity_at_Γ_as_a_median_of_three_cells": {"static": 7.14, "optical": 2.53}, "gap_at_Γ_eV": {"r²SCAN": 4.49, "r²SCAN+rVV10": 4.39, "PBEsol": 3.8, "HSE06": 5.57, "DD-PBE0": 7.84}}, "definitions": "A cell's barrier is the highest top on the lowest chain of hops found that takes the guest from its lowest site to a site at least 10 Å away, and counts from the lowest site. The search, in r²SCAN, pulled the guest from the low sites in many directions, ran elastic bands between some of them, converged the saddles that mattered, and relaxed to both sides of each. The other methods were run only at the first site and r²SCAN's one or two highest tops, so they can miss their own highest. It's that atom's own barrier, with no field and no other defect. The charge is the whole cell's, and the barrier has no correction for its images. The film's strain energy is that of its atoms as they stand, with the guest taken away, over the untouched film. Its lasting change compares the last site with the first, each emptied and relaxed. Two of the film's atoms count as bonded up to 0.33 Å over their covalent radii's sum, unless both are Si, Ge, B or P and they share two or more N, O or C neighbours. A bond is listed as broken or made only if their distance also changes by over 0.5 Å, and a metal's contacts with metals, Si or Ge aren't listed.", "this_charge's_mean_energy_over_the_stablest_at_mid-gap_eV": {"r²SCAN": 0.0, "HSE06": 0.0}, "mean_barrier_eV": {"r²SCAN": 3.97, "r²SCAN+rVV10": 3.96, "PBEsol": 3.71, "HSE06": 4.0, "DD-PBE0": 4.14}, "methods_spread_percent_of_r²SCAN's": 11, "methods_agree_on_the_cells'_order": true, "rates": {"about": "log₁₀ of the rate a second of such a move, from each method's mean barrier, with an assumed prefactor of 10¹³ a second, no field, and the film and the charge unchanged. An error of 0.2 eV is 1.5 powers of ten at 400 °C.", "100 °C": {"r²SCAN": -40.6, "r²SCAN+rVV10": -40.5, "PBEsol": -37.1, "HSE06": -41.0, "DD-PBE0": -42.9, "r²SCAN's_slowest_and_fastest_cells": [-50.6, -30.6]}, "400 °C": {"r²SCAN": -16.7, "r²SCAN+rVV10": -16.6, "PBEsol": -14.8, "HSE06": -16.9, "DD-PBE0": -18.0, "r²SCAN's_slowest_and_fastest_cells": [-22.3, -11.2]}}, "by_cell": {"cell 1": {"search": "11 paths that a learned potential proposed, 253 pulls and 13 bands met 123 sites and 46 converged saddles, in 10,691 force calls, of which the last 5,032 gained little or nothing.", "barrier_eV": {"r²SCAN": 3.23, "r²SCAN+rVV10": 3.21, "PBEsol": 2.99, "HSE06": 3.23, "DD-PBE0": 3.29}, "r²SCAN": {"lowest_site": {"film's_bonds_changed": {"broken": {"Mg–O": 3}, "made": {"Mg–O": 5}}, "neighbours_Å": "O 2.24, O 2.26, O 2.26, O 2.33, O 2.43, O 2.60, O 2.90", "guest's_Bader_charge_e": 2.3, "cell's_moment_μB": 0, "film's_strain_energy_eV": 4.83, "atoms_within_3.6_Å_of_the_guest_xyz": "O 2.08 0.78 -0.31; O -0.89 0.04 -2.07; O 1.04 -2.01 0.05; O -1.09 0.56 1.97; O 1.24 -0.29 2.07; O 0.37 2.56 0.31; O -1.49 -2.08 1.39; Mg 0.54 -2.20 1.92; Si 1.98 2.29 0.36; Si 0.16 0.38 3.08; Mg -2.81 -0.74 1.93"}, "highest_top": {"distance_from_the_lowest_site_Å": 1.7, "film's_bonds_changed_since_then": {"broken": {"Mg–O": 6}, "made": {"Mg–O": 7}}, "neighbours_Å": "O 2.21, O 2.24, O 2.34, O 2.36, O 2.38", "guest's_Bader_charge_e": 2.29, "cell's_moment_μB": 0, "film's_strain_energy_eV": 7.45, "atoms_within_3.6_Å_of_the_guest_xyz": "O 1.81 1.24 -0.27; O -1.02 1.79 0.90; O 0.46 -0.84 -2.13; O 0.06 -0.43 2.32; O -0.71 1.26 -1.89; Si -0.85 -0.05 -2.82; Mg 1.83 0.71 -2.24; Si -2.59 1.38 1.03; Mg -0.06 1.68 2.64; O -2.52 0.02 1.97; O -2.51 -2.01 -0.30; O -0.15 -3.08 1.35; O -3.15 1.18 -0.45; Si 3.36 0.99 0.23; O -2.27 -0.82 -2.61; O 2.47 -1.29 2.21; Si 1.45 -0.59 3.22; Mg -1.36 -2.10 2.56"}, "hops": [{"top_eV": 1.57, "neighbours_at_the_top_Å": "O 2.22, O 2.31, O 2.45, O 2.57, O 2.58, O 2.77, O 2.79, O 3.07", "next_site_eV": 0.95, "neighbours_there_Å": "O 2.27, O 2.29, O 2.35, O 2.37, O 2.40, O 2.70, O 3.08", "guest_moves_Å": 0.6, "film's_largest_move_Å": 1.6, "lesser_sites_passed": 6}, {"top_eV": 3.23, "neighbours_at_the_top_Å": "O 2.21, O 2.24, O 2.34, O 2.36, O 2.38", "next_site_eV": 1.17, "neighbours_there_Å": "O 2.15, O 2.16, O 2.17, O 2.26, O 2.55", "guest_moves_Å": 3.4, "film's_largest_move_Å": 3.3, "lesser_sites_passed": 3}, {"top_eV": 2.74, "neighbours_at_the_top_Å": "O 2.15, O 2.29, O 2.59, O 2.69, O 2.77, O 2.77, O 2.97", "next_site_eV": 2.16, "neighbours_there_Å": "O 2.16, O 2.21, O 2.49, O 2.51, O 2.54, O 2.94", "guest_moves_Å": 2.4, "film's_largest_move_Å": 1.7, "lesser_sites_passed": 2}, {"top_eV": 2.83, "neighbours_at_the_top_Å": "O 2.11, O 2.34, O 2.36, O 2.41, O 2.49, O 2.58, O 2.89, O 2.91, O 3.04", "next_site_eV": 1.64, "neighbours_there_Å": "O 2.13, O 2.36, O 2.38, O 2.40, O 2.42, O 2.46, O 2.61", "guest_moves_Å": 5.1, "film's_largest_move_Å": 1.7, "lesser_sites_passed": 5}, {"top_eV": 2.21, "neighbours_at_the_top_Å": "O 2.13, O 2.15, O 2.38, O 2.40, O 2.53, O 2.57, O 2.60", "next_site_eV": 1.02, "neighbours_there_Å": "O 2.15, O 2.18, O 2.29, O 2.35, O 2.47, O 2.57, O 2.79", "guest_moves_Å": 1.3, "film's_largest_move_Å": 1.9, "lesser_sites_passed": 2}, {"top_eV": 2.83, "top_is": "the highest point of a pull or a band, as no saddle converged", "neighbours_at_the_top_Å": "O 2.13, O 2.16, O 2.19, O 2.44, O 2.55, O 2.57, O 3.05, O 3.13", "next_site_eV": 1.56, "neighbours_there_Å": "O 2.15, O 2.20, O 2.23, O 2.30, O 2.31, O 2.63", "guest_moves_Å": 0.6, "film's_largest_move_Å": 1.4}], "film's_bonds_changed_at_the_end": {"broken": {"Mg–O": 20, "Si–O": 1}, "made": {"Mg–O": 12, "Si–O": 1}}, "lasting_change_in_the_film_eV": 1.04}}, "cell 2": {"search": "10 paths that a learned potential proposed, 316 pulls and 13 bands met 202 sites and 66 converged saddles, in 17,891 force calls, of which the last 882 gained little or nothing.", "barrier_eV": {"r²SCAN": 4.71, "r²SCAN+rVV10": 4.71, "PBEsol": 4.43, "HSE06": 4.77, "DD-PBE0": 4.99}, "r²SCAN": {"lowest_site": {"film's_bonds_changed": {"broken": {"Mg–O": 20}, "made": {"Mg–O": 17}}, "neighbours_Å": "O 2.24, O 2.28, O 2.28, O 2.34, O 2.42, O 2.56, O 2.56, O 2.91", "guest's_Bader_charge_e": 2.33, "cell's_moment_μB": 0, "film's_strain_energy_eV": 4.81, "atoms_within_3.6_Å_of_the_guest_xyz": "O -1.72 -1.43 -0.08; O -1.36 1.81 0.27; O 1.09 -1.38 -1.45; O 1.02 1.76 1.17; O -0.38 -0.48 2.35; O 2.14 -0.72 1.19; O -0.96 0.16 -2.37; O 1.27 1.94 -1.76; Si -0.22 2.77 0.96; Mg 1.39 0.57 2.72; Mg -2.02 -1.60 -2.05; Si 1.95 -2.64 -0.94; O 3.29 0.51 -0.89; Si 3.42 -0.66 0.19; Mg 0.54 -0.97 -3.36"}, "highest_top": {"distance_from_the_lowest_site_Å": 4.3, "film's_bonds_changed_since_then": {"broken": {"Mg–O": 8}, "made": {"Mg–O": 10, "Si–O": 1}}, "neighbours_Å": "O 2.10, O 2.16, O 2.30, O 2.48, O 2.93, O 2.97, O 3.04", "guest's_Bader_charge_e": 2.33, "cell's_moment_μB": 0, "film's_strain_energy_eV": 6.55, "atoms_within_3.6_Å_of_the_guest_xyz": "O 1.87 0.92 0.24; O -0.11 -2.16 0.15; O -2.15 0.15 0.82; O -1.12 2.21 0.09; O 1.44 -1.63 -1.97; O -1.49 -0.68 -2.48; O 1.12 0.06 2.82; Si -2.21 1.78 1.17; Mg -1.47 -2.33 -1.38; Si 2.58 1.68 -1.01; Mg 2.08 1.79 2.14; Si -3.49 -0.67 0.43; O -0.64 1.74 -3.06"}, "hops": [{"top_eV": 4.11, "neighbours_at_the_top_Å": "O 2.13, O 2.18, O 2.20, O 2.41, O 2.67, O 2.90", "next_site_eV": 2.89, "neighbours_there_Å": "O 2.18, O 2.26, O 2.31, O 2.35, O 2.39, O 2.48, O 2.56", "guest_moves_Å": 3.2, "film's_largest_move_Å": 2.4, "lesser_sites_passed": 4}, {"top_eV": 4.71, "neighbours_at_the_top_Å": "O 2.10, O 2.16, O 2.30, O 2.48, O 2.93, O 2.97, O 3.04", "next_site_eV": 2.69, "neighbours_there_Å": "O 2.13, O 2.21, O 2.22, O 2.40, O 2.44, O 2.84, O 3.08", "guest_moves_Å": 4.2, "film's_largest_move_Å": 2.1, "lesser_sites_passed": 2}, {"top_eV": 4.02, "top_is": "the highest point of a pull or a band, as no saddle converged", "neighbours_at_the_top_Å": "O 2.12, O 2.23, O 2.37, O 2.39, O 2.52, O 2.53, O 2.95", "next_site_eV": 1.77, "neighbours_there_Å": "O 2.07, O 2.12, O 2.24, O 2.48, O 2.54, O 2.90, O 2.95", "guest_moves_Å": 0.1, "film's_largest_move_Å": 3.4, "lesser_sites_passed": 3}, {"top_eV": 2.97, "neighbours_at_the_top_Å": "O 2.05, O 2.05, O 2.52, O 2.69, O 2.90", "next_site_eV": 1.29, "neighbours_there_Å": "O 2.15, O 2.22, O 2.27, O 2.33, O 2.46, O 2.68, O 2.91, O 3.06", "guest_moves_Å": 2.8, "film's_largest_move_Å": 1.2, "lesser_sites_passed": 1}, {"top_eV": 4.6, "neighbours_at_the_top_Å": "O 2.06, O 2.36, O 2.38, O 2.46, O 2.86, O 2.93", "next_site_eV": 2.0, "neighbours_there_Å": "O 2.12, O 2.25, O 2.31, O 2.33, O 2.44, O 2.59, O 2.86, O 3.15", "guest_moves_Å": 5.1, "film's_largest_move_Å": 2.5, "lesser_sites_passed": 6}, {"top_eV": 4.08, "neighbours_at_the_top_Å": "O 2.15, O 2.20, O 2.26, O 2.33, O 2.40, O 2.59", "next_site_eV": 3.71, "neighbours_there_Å": "O 2.12, O 2.37, O 2.38, O 2.42, O 2.49, O 2.51, O 2.96", "guest_moves_Å": 4.5, "film's_largest_move_Å": 2.0, "lesser_sites_passed": 3}], "film's_bonds_changed_at_the_end": {"broken": {"Mg–O": 17}, "made": {"Mg–O": 18}}, "lasting_change_in_the_film_eV": -0.83}}}, "doubts": ["Some of these results are doubtful; see the notes after them."], "notes_on_the_results": {"doubts": ["In cell 1 the guest leaves the film damaged, so a lower way probably exists, which may be a collective one.", "The search in cell 2 was still finding lower chains or sites near its end."]}, "run_times": ["further relaxations at one charge, in r²SCAN at the searches' cutoff, in our DFT code, 2 runs (111 atoms): 64 to 67 s each on one H100.", "a stretch of the search for hops, in r²SCAN at the searches' cutoff, in our DFT code, 5 runs (111 atoms): 341 to 705 s each on one H100.", "searches for saddles and their ends with a learned potential, and not DFT, 4 runs (111 atoms): 632 to 811 s each on one shared H100.", "saddles from proposed paths, in r²SCAN at the searches' cutoff, in our DFT code, 2 runs (111 atoms): 158 to 183 s each on one H100.", "bands that could complete a lower chain, in r²SCAN at the searches' cutoff, in our DFT code, 2 runs (111 atoms): 38 to 61 s each on one H100.", "single points in r²SCAN, with the search for lower states, in our DFT code, 8 runs (110 to 111 atoms): 108 to 474 s each on 8 vCPUs (AMD EPYC 9755).", "single points in r²SCAN, then r²SCAN+rVV10, then PBEsol, with the search for lower states, in our DFT code, 5 runs (111 atoms): 103 to 143 s each on 8 vCPUs (AMD EPYC 9755).", "single points in HSE06, then DD-PBE0, with the search for lower states, in our DFT code, 5 runs (111 atoms): 15 to 23 s each on one H100.", "relaxations of the film with the guest taken out, in r²SCAN at the searches' cutoff, in our DFT code, 2 runs (110 atoms): 384 to 413 s each on 4 vCPUs (AMD EPYC 9755)."]}